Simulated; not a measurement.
{"formula": "PuTe3", "space_group": "Cmcm", "property": "band gap", "method": {"name": "HSE06, without phonons or spin–orbit coupling", "program": "dft", "known_error": "In our tests HSE06 left no gap in two magnets that are measured to have one of about 1 eV or more."}, "notes": ["The calculation keeps the crystal's symmetry, so it could miss a gap that needs orbitals or charges to order, or atoms to pair.", "The remaining notes are on the crystal's structure and ground state.", "A partly filled 5f shell has several states in r²SCAN, and a calculation can end in one that is up to 0.1 eV per atom above the lowest, with another gap and another ranking of the magnetic orders. In our tests, r²SCAN's volumes for metals with moments on plutonium ran from 6% too small to 10% too large.", "The ground state's moments on plutonium are the spins alone, without the orbital moments that spin–orbit coupling brings. The real moments on plutonium, and their order, may be quite different, and in many such metals they vanish.", "DFT can miss strong correlation in the 5f bands of plutonium, so the real states at the Fermi level may be quite different.", "r²SCAN+rVV10 can give a metal moments that are too large, or that the real one lacks, and can choose the wrong order."], "caution": "The crystal's structure or ground state is in some doubt; see the notes after the results.", "values": {"band_gap_eV": 0.0}, "structure": {"cell": {"a": 4.348, "b": 25.635, "c": 4.375}, "sites": [["Pu", "4c", 0, 0.17, 0.25], ["Te", "4c", 0, 0.297, 0.25], ["Te", "4c", 0, 0.5726, 0.25], ["Te", "4c", 0, 0.9278, 0.25]], "relaxed_in": "r²SCAN+rVV10", "starting_structure": "a calculated one from the Materials Project"}, "ground_state": {"method": "r²SCAN+rVV10", "program": "dft", "energy_above_hull_meV_per_atom": 0, "band_gap_eV": 0.0, "band_gap_with_spin_orbit_eV": 0.0, "magnetic_order": "ferromagnetic", "kind_of_order_is_decided_in_this_method": false}, "notes_on_the_results": {"notes": ["Neither spin has a gap at the Fermi level in HSE06.", "The remaining notes are on the crystal's structure and ground state.", "The magnetic order is undecided, since the lowest states are too close to rank with confidence.", "Spin–orbit coupling takes the ground state's density of states at the Fermi level from 0.40 to 0.65 per eV per atom. So large a change may come from a sharp peak, and is then unreliable."]}, "run_times": {"this_property": ["HSE06 single point with band energies, 4 runs (8 atoms, 72 k-points, bands at 12 k-points, spin-polarised): 7.5 to 12 min each on 16 vCPUs (AMD EPYC), summing to 39 min.", "PBEsol+U single point, 3 runs (8 atoms, 20 k-points, spin-polarised): 10 to 13 s each on 4 vCPUs (AMD EPYC), summing to 35 s.", "PBEsol+U search for the lowest filling of the orbitals (8 atoms, 20 k-points, spin-polarised, light settings): 57 s on 4 vCPUs (AMD EPYC).", "Together these used 11 vCPU-hours."]}}